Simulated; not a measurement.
{"material": "amorphous LaTaO₄ on Si", "family": "amorphous insulators on silicon, germanium and other cubic channels", "design": {"channel": "Si", "host": "La", "guest": "Ta", "share": 0.5, "nitrogen": 0}, "what": "one periodic stack of amorphous LaTaO₄ and Si(001), with two interfaces", "formula": "La17Ta17O84Si88", "method": "A stack is periodic, with two abrupt interfaces on Si(001), and has no native oxide, interlayer, hydrogen or fixed charge. The insulator has just enough extra anions to take the electrons of the faces' cut bonds. The insulator was melted and quenched between the faces by the learned potential PET-MAD, with every mass set to 25 u, under restraints that keep the channel whole, its back bonds free of anions, the anions apart and the film unpolarised. Then r²SCAN relaxed it for up to about eight steps at one k-point, with the channel's inner planes held, and lined up the two sides by the potentials at their atoms. The insulator's edges are medians over 6 cells of the glass alone, which PET-MAD quenched and r²SCAN relaxed. They are from PBE0 with 1/ε∞ of exact exchange, in one snapshot of PET-MAD's zero-point and 300 K vibrations. The channel's edges are HSE06's at r²SCAN's lattice, with the valence edge raised as spin–orbit coupling raises r²SCAN's. The code is our DFT code, but for the channel's lattice and spin–orbit shift and the glass's ε∞, which are VASP's.", "check_against_measurements": {"summary": "This method failed its check, against internal photoemission from one group on 12 channels and photoemission from seven groups on silicon. Between channels, a change in the insulator's conduction edge over the channel's valence edge was 0.68 eV off (root mean square), where 0.5 was allowed and predicting no change gives 0.70. A change of insulator was 0.69 eV off for electrons, against 0.64, and 0.87 for holes, against 0.92. Without silica, both were about twice as far off as predicting no change. Against internal photoemission, the conduction edges of insulators other than silica lay 0.5 eV too low on silicon, on average, and 0.5 eV too high on germanium. Barriers for holes were 0.7 eV too high on average, and Al₂O₃'s and HfO₂'s on silicon 0.9 to 2.3 eV too high. Nine of the alloy channels weren't compared, SiGe among them. The channel's gap, which the barrier for electrons subtracts, is unchecked, as are the density, the permittivity and the bonds.", "properties": {}}, "caveats": ["The potential feels no long-range field, and it sets where the ions near the interface end up, and so the interface's dipole. Melting eight pairs again in r²SCAN moved their mean barriers by up to 0.7 eV, and the standard errors leave that out.", "A stack has a gap if r²SCAN gives it over 0.3 eV at its one k-point. The others are averaged in, and the mean is unsound if they are the majority.", "By our own rule, a cell is partly crystallised if its cations' strongest Bragg peak is over half a perfect crystal's. Glassy ones have 0.15 to 0.4 of it, and some lie between.", "The hybrid's gaps of these glasses can miss those of real films by about 2 eV either way. Silica's is 9.9 eV against a measured 8.9 (Afanas'ev and Stesmans, 2000)."], "against_photoemission": "This very pair wasn't compared. In the check's AlLaO₃ on Si, the insulator's conduction edge over the channel's valence edge is within 0.1 eV of one group's measured value, and the barrier for holes is 0.36 eV above what follows from that group's gap of the insulator. In the check's LaLuO₃ on Si, the insulator's conduction edge over the channel's valence edge is 0.12 eV below one group's measured value, and the barrier for holes is 0.21 eV above what follows from that group's gap of the insulator. In the check's LaScO₃ on Si, the insulator's conduction edge over the channel's valence edge is 0.18 eV below one group's measured value, and the barrier for holes is within 0.1 eV of what follows from that group's gap of the insulator. In the check's Ta₂O₅ on Si, the barrier for holes is 0.53 eV above one group's measured value. This design may miss by another amount.", "this_stack": {"electron_barrier_ev": 1.614, "hole_barrier_ev": 3.067, "r2scan_gap_at_one_k_point_ev": 1.252}, "mean_of_all_stacks": {"electron_barrier_ev": 1.59, "hole_barrier_ev": 3.091, "percent_with_a_gap": 90.0}, "partly_crystallised": false, "strongest_bragg_peak_of_the_cations": 0.2, "mean_atom_of_the_channel_faces": {"bonds_to_insulator_anions": 2.0, "bonds_to_insulator_cations": 0.0, "bonds_along_the_face": 0.0, "share_with_under_four_bonds": 0.0}, "largest_force_left_ev_angstrom": 0.11, "quench_ps": 14.4, "structure_from_learned_potential": {"lattice_angstrom": [[10.88, 0.0, 0.0], [0.0, 10.88, 0.0], [0.0, 0.0, 31.037]], "sites_fractional": [["Si", 0.0341, 0.033, 0.4417], ["Si", 0.2632, 0.2179, 0.4409], ["Si", 0.9805, 0.472, 0.4396], ["Si", 0.2575, 0.7747, 0.4386], ["Si", 0.4841, 0.9627, 0.4417], ["Si", 0.7531, 0.2849, 0.4412], ["Si", 0.5106, 0.5207, 0.4343], ["Si", 0.7268, 0.715, 0.4383], ["Si", 0.1325, 0.363, 0.3999], ["Si", 0.387, 0.1102, 0.3938], ["Si", 0.1224, 0.8839, 0.3941], ["Si", 0.3662, 0.6307, 0.3951], ["Si", 0.6225, 0.3809, 0.3916], ["Si", 0.872, 0.1315, 0.401], ["Si", 0.6245, 0.8638, 0.3951], ["Si", 0.8778, 0.6177, 0.3954], ["Si", 0.0002, 0.2489, 0.353], ["Si", 0.2517, 0.9999, 0.3495], ["Si", 0.999, 0.7505, 0.3521], ["Si", 0.2454, 0.4966, 0.3529], ["Si", 0.5006, 0.2473, 0.3507], ["Si", 0.7506, 0.0004, 0.3538], ["Si", 0.4969, 0.7477, 0.35], ["Si", 0.7518, 0.5019, 0.3492], ["Si", 0.125, 0.125, 0.3067], ["Si", 0.375, 0.375, 0.3067], ["Si", 0.125, 0.625, 0.3067], ["Si", 0.375, 0.875, 0.3067], ["Si", 0.625, 0.125, 0.3067], ["Si", 0.875, 0.375, 0.3067], ["Si", 0.625, 0.625, 0.3067], ["Si", 0.875, 0.875, 0.3067], ["Si", 0.0, 0.0, 0.2629], ["Si", 0.25, 0.25, 0.2629], ["Si", 0.0, 0.5, 0.2629], ["Si", 0.25, 0.75, 0.2629], ["Si", 0.5, 0.0, 0.2629], ["Si", 0.75, 0.25, 0.2629], ["Si", 0.5, 0.5, 0.2629], ["Si", 0.75, 0.75, 0.2629], ["Si", 0.125, 0.375, 0.2191], ["Si", 0.375, 0.125, 0.2191], ["Si", 0.125, 0.875, 0.2191], ["Si", 0.375, 0.625, 0.2191], ["Si", 0.625, 0.375, 0.2191], ["Si", 0.875, 0.125, 0.2191], ["Si", 0.625, 0.875, 0.2191], ["Si", 0.875, 0.625, 0.2191], ["Si", 0.0, 0.25, 0.1753], ["Si", 0.25, 0.0, 0.1753], ["Si", 0.0, 0.75, 0.1753], ["Si", 0.25, 0.5, 0.1753], ["Si", 0.5, 0.25, 0.1753], ["Si", 0.75, 0.0, 0.1753], ["Si", 0.5, 0.75, 0.1753], ["Si", 0.75, 0.5, 0.1753], ["Si", 0.125, 0.125, 0.1314], ["Si", 0.375, 0.375, 0.1314], ["Si", 0.125, 0.625, 0.1314], ["Si", 0.375, 0.875, 0.1314], ["Si", 0.625, 0.125, 0.1314], ["Si", 0.875, 0.375, 0.1314], ["Si", 0.625, 0.625, 0.1314], ["Si", 0.875, 0.875, 0.1314], ["Si", 0.0051, 0.9959, 0.0873], ["Si", 0.2529, 0.2467, 0.0844], ["Si", 0.0009, 0.4996, 0.0858], ["Si", 0.2514, 0.7485, 0.0885], ["Si", 0.5001, 0.0012, 0.087], ["Si", 0.7503, 0.2482, 0.0868], ["Si", 0.5051, 0.4944, 0.0868], ["Si", 0.7557, 0.7443, 0.0857], ["Si", 0.1225, 0.3697, 0.0412], ["Si", 0.3773, 0.1184, 0.0379], ["Si", 0.1343, 0.8747, 0.0427], ["Si", 0.3774, 0.621, 0.0461], ["Si", 0.6282, 0.3724, 0.0392], ["Si", 0.8785, 0.1195, 0.0451], ["Si", 0.6293, 0.8744, 0.0454], ["Si", 0.8827, 0.6249, 0.0375], ["Si", 0.9787, 0.2558, 0.9987], ["Si", 0.2775, 0.9656, 0.9936], ["Si", 0.0359, 0.737, 0.9958], ["Si", 0.2371, 0.5149, 0.0021], ["Si", 0.5359, 0.2115, 0.996], ["Si", 0.7455, 0.0064, 0.0001], ["Si", 0.4869, 0.7642, 0.0044], ["Si", 0.7804, 0.4715, 0.9953], ["O", 0.6366, 0.8953, 0.6819], ["O", 0.2338, 0.3335, 0.7058], ["Ta", 0.5142, 0.3224, 0.5111], ["O", 0.9821, 0.5248, 0.9334], ["Ta", 0.4969, 0.1766, 0.8869], ["O", 0.6236, 0.4277, 0.5379], ["O", 0.355, 0.5016, 0.6413], ["La", 0.5762, 0.8384, 0.6157], ["O", 0.07, 0.2929, 0.6144], ["O", 0.0549, 0.8297, 0.7753], ["Ta", 0.3092, 0.9199, 0.8364], ["O", 0.9839, 0.7626, 0.5436], ["O", 0.6881, 0.9004, 0.7652], ["O", 0.9849, 0.9802, 0.4874], ["Ta", 0.4103, 0.6494, 0.8394], ["O", 0.8786, 0.9618, 0.6538], ["O", 0.4526, 0.4594, 0.4774], ["O", 0.5408, 0.515, 0.8471], ["O", 0.094, 0.3916, 0.7871], ["La", 0.3341, 0.1431, 0.7352], ["La", 0.7112, 0.0771, 0.8117], ["O", 0.7915, 0.4252, 0.861], ["O", 0.6602, 0.2399, 0.4807], ["O", 0.2206, 0.5728, 0.7292], ["Ta", 0.7802, 0.9368, 0.7127], ["O", 0.4726, 0.2423, 0.6837], ["La", 0.4203, 0.4954, 0.7195], ["O", 0.3895, 0.8649, 0.9827], ["O", 0.9254, 0.1203, 0.842], ["Ta", 0.854, 0.5522, 0.8959], ["O", 0.7204, 0.5553, 0.7824], ["O", 0.7976, 0.9474, 0.9552], ["O", 0.5462, 0.6552, 0.6966], ["O", 0.474, 0.8215, 0.8413], ["Ta", 0.2618, 0.9523, 0.6478], ["O", 0.7047, 0.6835, 0.6157], ["O", 0.1475, 0.6331, 0.9882], ["La", 0.6427, 0.8415, 0.9134], ["O", 0.6132, 0.0451, 0.8844], ["O", 0.1796, 0.5227, 0.5773], ["Ta", 0.3047, 0.6382, 0.6079], ["O", 0.2525, 0.7548, 0.846], ["O", 0.7448, 0.1288, 0.6979], ["O", 0.1832, 0.7398, 0.4827], ["Ta", 0.0067, 0.9743, 0.8013], ["O", 0.6714, 0.3941, 0.6917], ["La", 0.5011, 0.4982, 0.9347], ["O", 0.5501, 0.1218, 0.7566], ["O", 0.1223, 0.9415, 0.6858], ["Ta", 0.0977, 0.4398, 0.7257], ["O", 0.508, 0.2517, 0.9443], ["Ta", 0.2477, 0.3522, 0.8365], ["O", 0.453, 0.6839, 0.5867], ["La", 0.1988, 0.9295, 0.533], ["O", 0.0185, 0.1822, 0.9564], ["O", 0.219, 0.7346, 0.5608], ["O", 0.7558, 0.6945, 0.8835], ["Ta", 0.622, 0.2425, 0.7146], ["O", 0.3249, 0.9467, 0.779], ["O", 0.2704, 0.5216, 0.8416], ["La", 0.8794, 0.6952, 0.7957], ["O", 0.2149, 0.9978, 0.9483], ["O", 0.1401, 0.9747, 0.8467], ["O", 0.3612, 0.8779, 0.4567], ["Ta", 0.091, 0.6362, 0.5308], ["O", 0.8767, 0.8986, 0.8305], ["O", 0.6208, 0.6131, 0.4503], ["O", 0.9665, 0.5216, 0.5544], ["O", 0.235, 0.1256, 0.6544], ["La", 0.7579, 0.5773, 0.5575], ["O", 0.2598, 0.7585, 0.6486], ["La", 0.1539, 0.6259, 0.9064], ["O", 0.9683, 0.5686, 0.7363], ["O", 0.0739, 0.9583, 0.5945], ["O", 0.8488, 0.4639, 0.6225], ["O", 0.3994, 0.6458, 0.9014], ["O", 0.0934, 0.2896, 0.8577], ["O", 0.7779, 0.9035, 0.5725], ["O", 0.3259, 0.2893, 0.79], ["La", 0.3153, 0.2992, 0.623], ["O", 0.3601, 0.2432, 0.4792], ["La", 0.7684, 0.9656, 0.5017], ["O", 0.769, 0.7635, 0.4855], ["La", 0.0195, 0.0065, 0.9203], ["O", 0.3342, 0.9549, 0.5912], ["O", 0.9773, 0.6111, 0.8561], ["La", 0.5002, 0.8214, 0.7398], ["O", 0.8139, 0.2903, 0.7928], ["O", 0.0851, 0.5195, 0.6618], ["O", 0.5926, 0.2585, 0.8474], ["O", 0.3931, 0.9496, 0.685], ["La", 0.7596, 0.5828, 0.6832], ["La", 0.0104, 0.1446, 0.6754], ["O", 0.3805, 0.0586, 0.8648], ["O", 0.0491, 0.5437, 0.4786], ["Ta", 0.0166, 0.4544, 0.612], ["Ta", 0.9828, 0.2581, 0.8086], ["O", 0.4309, 0.6419, 0.779], ["O", 0.6377, 0.1055, 0.9857], ["O", 0.8947, 0.0226, 0.7529], ["O", 0.9779, 0.3214, 0.7078], ["O", 0.5616, 0.7012, 0.9645], ["O", 0.2934, 0.4747, 0.9558], ["O", 0.5607, 0.9929, 0.4848], ["O", 0.869, 0.3534, 0.9872], ["O", 0.1533, 0.1195, 0.4575], ["O", 0.855, 0.7815, 0.7153], ["Ta", 0.9289, 0.8682, 0.6051], ["Ta", 0.6655, 0.4228, 0.8132], ["O", 0.0775, 0.1426, 0.7773], ["O", 0.7308, 0.5106, 0.947], ["O", 0.9652, 0.7241, 0.6317], ["O", 0.4375, 0.2728, 0.5609], ["O", 0.8658, 0.38, 0.4566], ["La", 0.085, 0.7308, 0.7028], ["O", 0.3604, 0.3007, 0.8786], ["O", 0.5776, 0.3571, 0.7658], ["O", 0.024, 0.7901, 0.9466]]}, "structure_after_r2scan": {"lattice_angstrom": [[10.88, 0.0, 0.0], [0.0, 10.88, 0.0], [0.0, 0.0, 31.037]], "sites_fractional": [["Si", 0.0288, 0.0374, 0.4396], ["Si", 0.2583, 0.2191, 0.4396], ["Si", 0.9778, 0.4719, 0.4399], ["Si", 0.2497, 0.7801, 0.4362], ["Si", 0.4756, 0.9649, 0.4414], ["Si", 0.7517, 0.2864, 0.4414], ["Si", 0.5089, 0.5241, 0.4357], ["Si", 0.7228, 0.7182, 0.4399], ["Si", 0.1302, 0.3653, 0.3999], ["Si", 0.3835, 0.1122, 0.3934], ["Si", 0.1179, 0.889, 0.3921], ["Si", 0.3636, 0.6318, 0.3959], ["Si", 0.6197, 0.3834, 0.3926], ["Si", 0.8689, 0.1356, 0.3996], ["Si", 0.6203, 0.8651, 0.3961], ["Si", 0.8748, 0.6201, 0.3969], ["Si", 0.0008, 0.2507, 0.3524], ["Si", 0.2516, 0.0009, 0.3485], ["Si", 0.997, 0.7497, 0.3518], ["Si", 0.2454, 0.4969, 0.3527], ["Si", 0.5005, 0.2479, 0.3507], ["Si", 0.7488, 0.9995, 0.3538], ["Si", 0.4957, 0.747, 0.3502], ["Si", 0.7512, 0.5025, 0.3498], ["Si", 0.125, 0.125, 0.3067], ["Si", 0.375, 0.375, 0.3067], ["Si", 0.125, 0.625, 0.3067], ["Si", 0.375, 0.875, 0.3067], ["Si", 0.625, 0.125, 0.3067], ["Si", 0.875, 0.375, 0.3067], ["Si", 0.625, 0.625, 0.3067], ["Si", 0.875, 0.875, 0.3067], ["Si", 0.0, 0.0, 0.2629], ["Si", 0.25, 0.25, 0.2629], ["Si", 0.0, 0.5, 0.2629], ["Si", 0.25, 0.75, 0.2629], ["Si", 0.5, 0.0, 0.2629], ["Si", 0.75, 0.25, 0.2629], ["Si", 0.5, 0.5, 0.2629], ["Si", 0.75, 0.75, 0.2629], ["Si", 0.125, 0.375, 0.2191], ["Si", 0.375, 0.125, 0.2191], ["Si", 0.125, 0.875, 0.2191], ["Si", 0.375, 0.625, 0.2191], ["Si", 0.625, 0.375, 0.2191], ["Si", 0.875, 0.125, 0.2191], ["Si", 0.625, 0.875, 0.2191], ["Si", 0.875, 0.625, 0.2191], ["Si", 0.0, 0.25, 0.1753], ["Si", 0.25, 0.0, 0.1753], ["Si", 0.0, 0.75, 0.1753], ["Si", 0.25, 0.5, 0.1753], ["Si", 0.5, 0.25, 0.1753], ["Si", 0.75, 0.0, 0.1753], ["Si", 0.5, 0.75, 0.1753], ["Si", 0.75, 0.5, 0.1753], ["Si", 0.125, 0.125, 0.1314], ["Si", 0.375, 0.375, 0.1314], ["Si", 0.125, 0.625, 0.1314], ["Si", 0.375, 0.875, 0.1314], ["Si", 0.625, 0.125, 0.1314], ["Si", 0.875, 0.375, 0.1314], ["Si", 0.625, 0.625, 0.1314], ["Si", 0.875, 0.875, 0.1314], ["Si", 0.0024, 0.9989, 0.0877], ["Si", 0.2514, 0.2495, 0.0841], ["Si", 0.0032, 0.5, 0.0853], ["Si", 0.2485, 0.7503, 0.0898], ["Si", 0.4991, 0.0038, 0.087], ["Si", 0.7483, 0.2498, 0.0873], ["Si", 0.5032, 0.4959, 0.0874], ["Si", 0.7543, 0.7469, 0.0864], ["Si", 0.1278, 0.375, 0.0387], ["Si", 0.3755, 0.1227, 0.0379], ["Si", 0.1322, 0.8774, 0.0445], ["Si", 0.3752, 0.6249, 0.0482], ["Si", 0.6255, 0.3749, 0.0401], ["Si", 0.8773, 0.124, 0.0453], ["Si", 0.6303, 0.8793, 0.0458], ["Si", 0.8811, 0.6279, 0.0392], ["Si", 0.9775, 0.2612, 0.9991], ["Si", 0.2749, 0.9672, 0.9958], ["Si", 0.0322, 0.7409, 0.9983], ["Si", 0.243, 0.5271, 0.0], ["Si", 0.5311, 0.2195, 0.9957], ["Si", 0.7423, 0.0145, 0.9999], ["Si", 0.4846, 0.7669, 0.008], ["Si", 0.7779, 0.4756, 0.9983], ["O", 0.6256, 0.9281, 0.6769], ["O", 0.1805, 0.34, 0.6973], ["Ta", 0.5089, 0.3216, 0.5099], ["O", 0.9722, 0.539, 0.9338], ["Ta", 0.4859, 0.1924, 0.8853], ["O", 0.6184, 0.4279, 0.5359], ["O", 0.3357, 0.5204, 0.6407], ["La", 0.5526, 0.8705, 0.6121], ["O", 0.0353, 0.3118, 0.6132], ["O", 0.0461, 0.845, 0.7717], ["Ta", 0.2982, 0.941, 0.8333], ["O", 0.9934, 0.7891, 0.5438], ["O", 0.6761, 0.9437, 0.7613], ["O", 0.978, 0.9878, 0.4857], ["Ta", 0.4006, 0.672, 0.8348], ["O", 0.8738, 0.9917, 0.6516], ["O", 0.4461, 0.4615, 0.478], ["O", 0.5154, 0.5253, 0.8405], ["O", 0.0931, 0.436, 0.7862], ["La", 0.3092, 0.1646, 0.7313], ["La", 0.7113, 0.1053, 0.812], ["O", 0.7491, 0.4591, 0.868], ["O", 0.662, 0.2361, 0.4814], ["O", 0.2062, 0.5918, 0.7252], ["Ta", 0.7686, 0.9673, 0.7084], ["O", 0.4435, 0.2747, 0.6802], ["La", 0.423, 0.524, 0.7152], ["O", 0.3896, 0.8688, 0.9847], ["O", 0.9207, 0.1458, 0.8275], ["Ta", 0.8382, 0.5764, 0.8988], ["O", 0.7071, 0.5823, 0.784], ["O", 0.7943, 0.9595, 0.9549], ["O", 0.5355, 0.689, 0.695], ["O", 0.4581, 0.8492, 0.8271], ["Ta", 0.2438, 0.9719, 0.6417], ["O", 0.6859, 0.7128, 0.6099], ["O", 0.1439, 0.6391, 0.9888], ["La", 0.6087, 0.8573, 0.9153], ["O", 0.6026, 0.0596, 0.8811], ["O", 0.1574, 0.5388, 0.5776], ["Ta", 0.2897, 0.6563, 0.6054], ["O", 0.2495, 0.7756, 0.8505], ["O", 0.7289, 0.1616, 0.6976], ["O", 0.1624, 0.7475, 0.4776], ["Ta", 0.0046, 0.9981, 0.7957], ["O", 0.6321, 0.4303, 0.6892], ["La", 0.5119, 0.5195, 0.9256], ["O", 0.519, 0.1449, 0.7489], ["O", 0.1134, 0.9683, 0.6855], ["Ta", 0.0835, 0.4716, 0.7236], ["O", 0.4994, 0.2598, 0.9438], ["Ta", 0.2436, 0.3776, 0.8306], ["O", 0.4427, 0.7001, 0.5885], ["La", 0.1831, 0.9371, 0.5283], ["O", 0.014, 0.1872, 0.9563], ["O", 0.2266, 0.7355, 0.5522], ["O", 0.7452, 0.7215, 0.8922], ["Ta", 0.5961, 0.2676, 0.7109], ["O", 0.3024, 0.9748, 0.7753], ["O", 0.266, 0.5456, 0.8474], ["La", 0.8705, 0.7187, 0.7939], ["O", 0.2081, 0.9967, 0.951], ["O", 0.1249, 0.9882, 0.8443], ["O", 0.353, 0.8795, 0.4568], ["Ta", 0.0819, 0.649, 0.5281], ["O", 0.8675, 0.9249, 0.8238], ["O", 0.6185, 0.6149, 0.4542], ["O", 0.9432, 0.5527, 0.5527], ["O", 0.223, 0.1445, 0.648], ["La", 0.7291, 0.5984, 0.5521], ["O", 0.2304, 0.7759, 0.6435], ["La", 0.1357, 0.6398, 0.9063], ["O", 0.9501, 0.5921, 0.7333], ["O", 0.0758, 0.9728, 0.595], ["O", 0.8203, 0.4839, 0.6192], ["O", 0.46, 0.6998, 0.8929], ["O", 0.096, 0.2994, 0.8461], ["O", 0.776, 0.9351, 0.5693], ["O", 0.319, 0.3335, 0.7805], ["La", 0.2929, 0.3226, 0.6189], ["O", 0.355, 0.2443, 0.4782], ["La", 0.7578, 0.9837, 0.4976], ["O", 0.7634, 0.7706, 0.4871], ["La", 0.0143, 0.0099, 0.9217], ["O", 0.3267, 0.9628, 0.5868], ["O", 0.9579, 0.631, 0.8568], ["La", 0.4871, 0.8596, 0.739], ["O", 0.8055, 0.3305, 0.7994], ["O", 0.0486, 0.5339, 0.6608], ["O", 0.5851, 0.2753, 0.8468], ["O", 0.3769, 0.9607, 0.6785], ["La", 0.7391, 0.616, 0.6769], ["La", 0.007, 0.1693, 0.6811], ["O", 0.3676, 0.0683, 0.8665], ["O", 0.0491, 0.5378, 0.4796], ["Ta", 0.9878, 0.4739, 0.6089], ["Ta", 0.9818, 0.287, 0.7939], ["O", 0.4168, 0.6668, 0.7746], ["O", 0.6328, 0.1128, 0.9859], ["O", 0.8984, 0.0469, 0.7443], ["O", 0.9578, 0.3257, 0.732], ["O", 0.5557, 0.6991, 0.9687], ["O", 0.3043, 0.5069, 0.9524], ["O", 0.5472, 0.9991, 0.4853], ["O", 0.8684, 0.36, 0.9883], ["O", 0.1498, 0.1201, 0.4572], ["O", 0.8346, 0.8068, 0.7137], ["Ta", 0.9203, 0.8946, 0.6026], ["Ta", 0.6574, 0.4419, 0.8119], ["O", 0.0911, 0.1544, 0.7702], ["O", 0.7256, 0.5211, 0.9514], ["O", 0.9386, 0.7499, 0.6313], ["O", 0.4302, 0.2815, 0.5602], ["O", 0.8639, 0.3803, 0.4579], ["La", 0.0619, 0.7605, 0.6991], ["O", 0.352, 0.3103, 0.8724], ["O", 0.5758, 0.3699, 0.7641], ["O", 0.0174, 0.798, 0.9497]]}, "definitions": "The barrier for holes is the channel's valence edge less the insulator's, and that for electrons is the insulator's conduction edge less the channel's. By our own rule, the glass's valence edge passes over one filled level for every 20 anions, which in oxides usually puts it 0.2 to 0.7 eV under the highest, and with nitrogen can put it further. Its conduction edge passes over up to as many empty levels that are spread over fewer than ten atoms.", "run_times": ["r²SCAN and HSE06 on the channel's crystal in our DFT code (8 atoms): 26 s on 16 vCPUs (Intel Xeon).", "melt, quench and vibrations of the glass with PET-MAD, 6 runs (96 atoms): 707 to 2,110 s each on 4 vCPUs (AMD EPYC, Intel Xeon).", "r²SCAN relaxation of the glass in our DFT code, 6 runs (96 atoms): 249 to 568 s each on 16 vCPUs (AMD EPYC).", "levels of the glass in our DFT code, once with HSE06 and twice with dielectric-dependent PBE0, 6 runs (96 atoms): 239 to 573 s each on 16 vCPUs (AMD EPYC, Intel Xeon).", "melt and quench of the insulator on the channel with PET-MAD, 10 runs (206 atoms): 487 to 2,419 s each on 16 vCPUs (AMD EPYC, Intel Xeon).", "r²SCAN relaxation of the stack in our DFT code, 10 runs (206 atoms): 146 to 783 s each on 16 vCPUs (AMD EPYC, Intel Xeon)."]}